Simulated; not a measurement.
{"formula": "La2Ti2O5Se2", "space_group": "C2/m", "property": "Seebeck coefficient against doping and temperature", "of": {"carriers": "holes"}, "method": {"name": "Boltzmann equation at a constant relaxation time, on r²SCAN's bands with spin–orbit coupling", "program": "The DFT code and BoltzTraP2 26.3.1", "known_error": "In our tests on 18 doped crystals with gaps under 1 eV in r²SCAN, it missed 76 measured coefficients by 24 μV/K in the median, and nine in ten by under 100. Our checks add no k-points between the lines that a note describes, so a value can occasionally be off by several times what they show, above all where many bands cross near an edge, as in a supercell."}, "notes": ["Each mass is that of one parabolic band with as many holes and the same conductivity or Seebeck coefficient. Those are of the holes alone, and count the undoped crystal's own among them.", "While one sign of carrier conducts, the coefficient depends on how the relaxation time changes with energy, and not on its length. The second set of values has scattering in proportion to the density of states, which in doped crystals missed measurements by more, nearly always falling short, and sometimes had the wrong sign.", "Doping only moves the Fermi level in the static crystal's bands, which is crude at 10²¹ per cm³. Phonon drag and polarons are left out, and whether the crystal can be so doped or so heated isn't calculated."], "caution": "Some of these results are doubtful; see the notes after them.", "structure": {"cell": {"a": 5.594, "b": 5.588, "c": 12.422, "beta": 102.67}, "sites": [["La", "4i", 0.3429, 0, 0.6853], ["Ti", "4i", 0.0549, 0, 0.1478], ["O", "2a", 0, 0, 0], ["O", "8j", 0.1499, 0.246, 0.8184], ["Se", "4i", 0.2013, 0, 0.4019]], "relaxed_in": "r²SCAN", "starting_structure": "a calculated one from the Alexandria database"}, "values": {"net_doping_per_cm3": [1e+18, 1e+19, 1e+20, 1e+21], "seebeck_coefficient_microvolt_per_K": {"300 K": [480, 282, 93, 31], "600 K": [545, 348, 157, 64], "900 K": [316, 395, 214, 97]}, "seebeck_coefficient_with_scattering_by_density_of_states_microvolt_per_K": {"300 K": [470, 271, 77, -9], "600 K": [518, 320, 120, -12], "900 K": [408, 350, 156, 7]}, "seebeck_coefficient_by_axis_microvolt_per_K": {"best conducting": {"300 K": [480, 282, 92, 29], "600 K": [543, 346, 154, 60], "900 K": [314, 390, 209, 93]}, "second": {"300 K": [481, 283, 94, 29], "600 K": [546, 350, 159, 62], "900 K": [317, 397, 216, 96]}, "third": {"300 K": [436, 253, 419, 111], "600 K": [899, 719, 499, 148], "900 K": [402, 645, 446, 168]}}, "conductivity_over_relaxation_time_1e18_per_ohm_m_s": {"300 K": [0.042, 0.41, 3.8, 17], "600 K": [0.036, 0.35, 3.2, 17], "900 K": [0.062, 0.3, 2.7, 16]}, "conductivity_over_relaxation_time_by_axis_1e18_per_ohm_m_s": {"best conducting": {"300 K": [0.067, 0.67, 6.1, 25], "600 K": [0.057, 0.57, 5.1, 24], "900 K": [0.097, 0.47, 4.2, 24]}, "second": {"300 K": [0.058, 0.57, 5.2, 25], "600 K": [0.05, 0.49, 4.5, 24], "900 K": [0.087, 0.42, 3.8, 23]}, "third": {"300 K": [2.2e-05, 0.00019, 0.0011, 1.4], "600 K": [0.00013, 0.0013, 0.02, 1.5], "900 K": [0.0011, 0.0048, 0.058, 1.5]}}, "undoped_seebeck_coefficient_microvolt_per_K": {"600 K": 209, "900 K": 138}, "undoped_seebeck_coefficient_with_scattering_by_density_of_states_microvolt_per_K": {"600 K": 463, "900 K": 334}, "undoped_seebeck_coefficient_by_axis_microvolt_per_K": {"best conducting": {"600 K": 218, "900 K": 138}, "second": {"600 K": 207, "900 K": 138}, "third": {"600 K": -510, "900 K": 136}}, "undoped_conductivity_over_relaxation_time_1e18_per_ohm_m_s": {"600 K": 0.0022, "900 K": 0.05}, "undoped_conductivity_over_relaxation_time_by_axis_1e18_per_ohm_m_s": {"best conducting": {"600 K": 0.0036, "900 K": 0.079}, "second": {"600 K": 0.0031, "900 K": 0.071}, "third": {"600 K": 3.3e-05, "900 K": 0.00097}}, "undoped_carriers_of_each_sign_per_cm3": {"600 K": 4.1e+16, "900 K": 1.1e+18}, "fermi_level_below_the_valence_band_top_eV": {"300 K": [-0.09, -0.03, 0.06, 0.32], "600 K": [-0.23, -0.11, 0.04, 0.3], "900 K": [-0.34, -0.2, -0.01, 0.28]}, "conductivity_mass_in_electron_masses": {"300 K": [0.68, 0.68, 0.75, 1.7], "600 K": [0.79, 0.8, 0.87, 1.7], "900 K": [0.96, 0.97, 1.1, 1.7]}, "seebeck_mass_in_electron_masses": {"300 K": [0.9, 0.88, 0.71, 1.0], "600 K": [0.75, 0.75, 0.7, 1.1], "900 K": [0.77, 0.77, 0.78, 1.2]}, "highest_power_factor_over_relaxation_time_1e10_W_per_m_K2_s": {"300 K": 4.4, "600 K": 8.0, "900 K": 15}, "doping_at_that_power_factor_per_cm3": {"300 K": 4e+19, "600 K": 8e+19, "900 K": 1e+21}, "seebeck_coefficient_at_that_power_factor_microvolt_per_K": {"300 K": 171, "600 K": 172, "900 K": 97}, "with_a_coefficient_of_at_least_100_microvolt_per_K": {"highest_power_factor_over_relaxation_time_1e10_W_per_m_K2_s": {"900 K": 15}, "doping_at_that_power_factor_per_cm3": {"900 K": 9e+20}, "seebeck_coefficient_at_that_power_factor_microvolt_per_K": {"900 K": 100}}, "gap_of_these_bands_eV": 0.81}, "ground_state": {"method": "r²SCAN", "program": "dft", "energy_above_hull_meV_per_atom": 42, "magnetic_order": "none"}, "notes_on_the_results": {"notes": ["The undoped crystal's own electrons and holes change the coefficient by 10 μV/K or more up to 10¹⁸ per cm³ at 900 K, and the second set's often at heavier doping and lower temperature too. Those values hang on the gap, and on giving electrons and holes the same relaxation time. r²SCAN usually makes a gap too narrow. HSE06 gives these bands a gap of 1.50 eV.", "The bands have a gap of 0.81 eV, against a gap of 0.95 eV without spin–orbit coupling. r²SCAN puts empty f bands too low and filled ones too high, so these results would be unreliable if the narrow f bands of La lay near a band edge, which this calculation doesn't tell.", "The sums count the calculated bands' states within 1.2 eV of the band edges, with BoltzTraP2's limit on the Fermi function's argument (fd._FD_XMAX) set to 60. For the second set, our script finds the mean squared velocity at each energy in bins of 0.005 meV, on up to eight randomly shifted k-meshes.", "BoltzTraP2 interpolated the bands from 853 k-points that symmetry leaves distinct, and misses further points near the edges by about 1 meV. The crystal's lattice planes lie up to 12.1 Å apart, so each k-point near a band edge was put on a line of 16 across the zone, at right angles to those planes. As a check, the sums were repeated with lines of half as many, and with a Fourier series that is smoother from one line to the next, each time with other random shifts. That changes the given tables of Seebeck coefficients and conductivities by 3% or less, with a coefficient's size taken as at least 86 μV/K and at most 500.", "The undoped values hang on the gap, and the coefficient above all on the assumption that electrons and holes have the same relaxation time. At 600 K they hold only for a perfect crystal, since a real one's defects can outnumber so few carriers. At 300 K so few carriers cross the gap that they aren't given.", "The values without an axis are for grains of all orientations side by side. In so low a symmetry the axes are the conductivity's principal ones, which are found anew at each doping and temperature. It can conduct under 5% as well along the third as it does at best, so the coefficient there is of little use, and a few carriers of the other sign can set it.", "The highest power factor is sought among the dopings of 10¹⁷ to 10²¹ per cm³ that give the coefficient the carriers' own sign, and leave the Fermi level within 0.5 eV of the gap. At 900 K it is still rising at one of those limits. At 900 K its coefficient is under 100 μV/K in size, so the carriers' own conduction of heat would leave a poor thermoelectric.", "The remaining notes are on the crystal's structure and ground state.", "At its size, the gap in r²SCAN is typically 20 to 40% too narrow, by our tests, and can be under half the real one."]}, "run_times": {"this_property": ["r²SCAN+SOC single point with band energies, 3 runs (11 atoms, 120 k-points): from 32 s (bands at 40 k-points) to 53 s (bands at 78 k-points) on 16 vCPUs (Intel Xeon), summing to 2.1 min.", "r²SCAN+SOC single point with band energies, 3 runs (11 atoms, 120 k-points, bands at 233 k-points): 90 s to 2.1 min each on 16 vCPUs (Intel Xeon), summing to 5.2 min.", "BoltzTraP2, band interpolation and Boltzmann transport, 3 runs (11 atoms, 9 bands): from 18 s (432 irreducible k-points) to 38 s (853 irreducible k-points) on 4 vCPUs (AMD EPYC), summing to 90 s.", "Together these used 2.0 vCPU-hours."]}}